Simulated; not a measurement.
{"formula": "K3MnBr5", "space_group": "I4/mcm", "property": "band gap", "method": {"name": "HSE06, without phonons or spin–orbit coupling", "program": "dft"}, "notes": ["Excitations within a partly filled d shell can absorb light far below this gap.", "Coordinates of k are in the reciprocal axes of the conventional cell.", "The remaining notes are on the crystal's structure and ground state.", "r²SCAN+U+rVV10 can choose the wrong magnetic order, or give one to a crystal that really has none."], "structure": {"cell": {"a": 8.697, "c": 15.09}, "sites": [["K", "4a", 0, 0, 0.25], ["K", "8h", 0.1541, 0.6541, 0], ["Mn", "4b", 0, 0.5, 0.25], ["Br", "4c", 0, 0, 0], ["Br", "16l", 0.1575, 0.6575, 0.3533]], "relaxed_in": "r²SCAN+U+rVV10 (U = 1.7 eV on Mn)", "starting_structure": "a calculated one from the Alexandria database"}, "values": {"band_gap_eV": 4.73, "gap_type": "indirect", "valence_top_at": "zone-boundary point k = (0, 0, 1)", "conduction_bottom_at": "Γ", "least_direct_gap_eV": 4.86, "least_direct_gap_at": "Γ", "sizes_of_the_largest_moments_within_atomic_spheres_μB": {"Mn": 4.39}}, "ground_state": {"method": "r²SCAN+U+rVV10", "program": "dft", "energy_above_hull_meV_per_atom": 33, "band_gap_eV": 4.12, "magnetic_order": "antiferromagnetic"}, "notes_on_the_results": {"on_the_method": {"known_error": "We have no test on such salts of divalent manganese, and in our tests on ten ionic halides without moments, to which it gave 4 to 6 eV, HSE06 was 1.1 to 2.6 eV narrower than the measured band gap."}}, "run_times": {"this_property": ["HSE06 single point with band energies (18 atoms, 16 k-points, bands at 3 k-points, spin-polarised): 1.9 min on 16 vCPUs (Intel Xeon)."]}}